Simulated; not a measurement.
{"formula": "Mg2Si", "space_group": "Pnma", "property": "surface energy and work function", "of": {"face": "(1 0 1)", "termination": "MgSi, with Mg at 0.35 Å beneath it as cut"}, "method": {"name": "r²SCAN on a slab", "program": "dft", "known_error": "In our r²SCAN tests, work functions were 0.2 eV too low on average and up to 0.7 (37 faces of 16 crystals), and five elements' mean surface energies within 21% of measurement; compounds' are untested."}, "notes": ["The surface stress is rough: in our test on one face of a metal, it went from 0.8 to 1.9 N/m with the mesh and the thickness.", "The slab is bare and stoichiometric. A learned potential (PET-OMat) chose its cut and starting positions, from which r²SCAN relaxed it. A reconstruction may have been missed, and no other thickness was tried."], "values": {"surface_energy_J_per_m2": 0.94, "work_function_eV": 3.83, "tensile_surface_stress_averaged_over_directions_N_per_m": 0.4, "outer_atoms_move_out_from_slab_middle_A": {"Mg": -0.06, "Si": 0.0}}, "structure": {"cell": {"a": 6.993, "b": 4.197, "c": 7.99}, "sites": [["Mg", "4c", 0.0318, 0.25, 0.166], ["Mg", "4c", 0.1402, 0.25, 0.5613], ["Si", "4c", 0.253, 0.25, 0.876]], "relaxed_in": "r²SCAN", "starting_structure": "a calculated one from the Open Quantum Materials Database", "slab": {"atoms": 24, "thickness_A": 10.5, "surface_cell": {"a": 4.2, "b": 10.62, "gamma": 90.0}}}, "ground_state": {"method": "r²SCAN", "program": "dft", "energy_above_hull_meV_per_atom": 89, "magnetic_order": "none"}, "notes_on_the_results": {"notes": ["The cut breaks 18.0 Mg–Si (2.64 to 2.91 Å) and 13.5 Mg–Mg (3.22 to 3.29 Å) bonds per nm², besides 9.0 Mg–Mg (3.41 Å) contacts, for the two new faces together.", "The remaining notes are on the crystal's structure and ground state.", "The crystal lies 89 meV per atom above another structure of this formula, a measured one (COD 1537740) in space group Fm-3m."]}, "run_times": {"this_property": ["The learned potential PET-OMat, first guess at the structure, which DFT may not use (12 atoms): 9 s on 4 vCPUs (AMD EPYC).", "The learned potential PET-OMat, screening and relaxations of candidate slabs, 3 runs (at most 112 atoms): from 42 s (1 face) to 4.4 min (13 faces) on 16 vCPUs (AMD EPYC), summing to 6.0 min.", "r²SCAN relaxation in a fixed cell, 3 runs (24 atoms, cell with vacuum): from 15 s (45 k-points, 4 steps) to 30 s (54 k-points, 4 steps) on 16 vCPUs (AMD EPYC), summing to 62 s.", "r²SCAN single point, 6 runs: from 11 s (12 atoms, 910 k-points) to 29 s (24 atoms, 104 k-points, cell with vacuum) on 16 vCPUs, summing to 1.8 min.", "Together these used 2.4 vCPU-hours.", "These runs were for 3 cuts of its faces together."]}}